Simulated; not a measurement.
{"formula": "Co5Ni4Pt4", "space_group": "I4/m", "property": "relaxed structure and formation energy", "method": {"name": "r²SCAN", "program": "dft", "known_error": "On magnetic metals in our tests, it missed measured formation enthalpies by 0.08 eV per atom and volumes by 2% on average. Its competing phases and elements may have used any of our builds. Put on one zero, their energies agreed within 0.13 meV per atom in nine of ten, but about one magnetic run in fifty ended in another state."}, "notes": ["A learned potential took the relaxation's first steps, and DFT finished it. No distortion of lower symmetry was looked for, except any that an order of spins or orbitals brings, so the crystal may be unstable against one.", "The values with spin–orbit coupling rest on a further run, with no atom moved and the spins started along c. All the others leave it out.", "The hull is built from a list of measured and predicted phases of these elements, in the same method. Most of those were relaxed by a learned potential and then loosely by DFT, which in a few left the potential's cell as it was.", "In our tests the cohesive energies of 22 transition metals missed by 0.4 eV per atom on average, and a compound carries its elements' errors in proportion.", "The states at the Fermi level are averaged over about 0.1 eV.", "A label such as Co1 counts that element's sites, in the structure's order.", "The formation energy is relative to ferromagnetic fcc Co (lower in r²SCAN than its usual form), ferromagnetic fcc Ni and fcc Pt.", "Our list of phases has no other structure of this formula, so none was compared.", "r²SCAN puts the magnetic metals Cr, Fe and Co too low in energy beside many of their compounds, so one that has been made can seem unstable, most of all where that element is among its competing phases. In our tests, the formation energies of CoSb, Co₂P, Zr₂Co, HfCo₂, FeGe, FeSi and Cr₃Si lay about 0.1 to 0.2 eV per atom above measured ones, but those of Pt's alloys with Cr or Fe (CrPt₃, FePt, FePt₃ and Fe₃Pt) lay about as far below.", "r²SCAN can give a metal moments that are too large, or that the real one lacks, and can choose the wrong order."], "structure": {"cell": {"a": 9.274, "c": 3.716}, "sites": [["Co", "2a", 0, 0, 0], ["Co", "8h", 0.3166, 0.4621, 0], ["Ni", "8h", 0.076, 0.6083, 0], ["Pt", "8h", 0.1458, 0.2331, 0]], "relaxed_in": "r²SCAN", "before_relaxation": {"source": "a calculated one from the Alexandria database", "space_group": "I4/m", "cell": {"a": 9.374, "c": 3.723}, "sites": [["Co", "2a", 0, 0, 0], ["Co", "8h", 0.3145, 0.4614, 0], ["Ni", "8h", 0.0758, 0.6097, 0], ["Pt", "8h", 0.1458, 0.231, 0]]}}, "values": {"formation_energy_eV_per_atom": -0.084, "energy_above_hull_meV_per_atom": 36, "cohesive_energy_eV_per_atom": 5.08, "band_gap_eV": 0.0, "states_at_fermi_level_per_eV_per_atom": 0.88, "unenhanced_sommerfeld_coefficient_mJ_per_K2_per_mol_of_atoms": 2.07, "density_g_per_cm3": 13.61, "volume_Å3_per_atom": 12.29, "magnetic_order": "ferromagnetic", "kind_of_order_is_decided_in_this_method": true, "net_moment_μB_per_formula_unit": 14.41, "formation_energy_with_spin_orbit_eV_per_atom": -0.08, "band_gap_with_spin_orbit_eV": 0.0, "states_at_fermi_level_with_spin_orbit_per_eV_per_atom": 0.89, "dimensions_of_bonding": 3, "is_polar": false, "nearest_neighbours_Å": {"Ni–Ni": 2.45, "Co–Co": 2.46, "Ni–Pt": 2.53}, "neighbours": {"Co1": "8 Co at 2.54 Å and 4 Pt at 2.55 Å [cuboctahedron]", "Co2": "4 Co (2 at 2.46 and 2 at 2.54 Å), 5 Pt (2 at 2.56, 2 at 2.62 and 1 at 2.65 Å) and 3 Ni (1 at 2.61 and 2 at 2.70 Å) [cuboctahedron]", "Ni": "5 Ni (1 at 2.45 and 4 at 2.54 Å), 4 Pt (1 at 2.53, 2 at 2.59 and 1 at 2.71 Å) and 3 Co (1 at 2.61 and 2 at 2.70 Å) [cuboctahedron]", "Pt": "4 Ni (1 at 2.53, 2 at 2.59 and 1 at 2.71 Å), 6 Co at 2.55 to 2.65 Å and 2 Pt at 2.70 Å [cuboctahedron]"}, "lowest_mixture_of_other_formulas": [{"formula": "Co2NiPt", "space_group": "Cmcm", "share_of_atoms": 0.769, "formation_energy_eV_per_atom": -0.117, "structure_is_from": "our own calculations"}, {"formula": "NiPt", "space_group": "P4/mmm", "share_of_atoms": 0.231, "formation_energy_eV_per_atom": -0.132, "structure_is_from": "the Materials Project"}], "energy_above_that_mixture_meV_per_atom": 36}, "run_times": {"relaxation_and_ground_state": ["The learned potential PET-OMat, first guess at the structure, which DFT may not use (13 atoms): 8 s on 4 vCPUs (AMD EPYC).", "r²SCAN single point, 7 runs (13 atoms): from 11 s (192 k-points, light settings) to 30 s (192 k-points, spin-polarised, light settings) on 4 vCPUs (AMD EPYC), summing to 2.5 min.", "r²SCAN single point, 10 runs (spin-polarised): from 12 s to 33 s (both of those: 26 atoms, 96 k-points, light settings) on 16 vCPUs (AMD EPYC), summing to 4.0 min.", "r²SCAN relaxation, 6 runs (spin-polarised): from 23 s (13 atoms, 320 k-points, 2 steps) to 85 s (13 atoms, 320 k-points, 7 steps) on 16 vCPUs (AMD EPYC), summing to 3.9 min.", "r²SCAN single point with band energies (13 atoms, 648 k-points, bands at 195 k-points, spin-polarised): 49 s on 16 vCPUs (AMD EPYC).", "r²SCAN single point with density of states (13 atoms, 192 k-points, 1,536-point k-mesh for the density of states, spin-polarised): 26 s on 16 vCPUs (AMD EPYC).", "r²SCAN+SOC single point with density of states (13 atoms, 192 k-points, 1,536-point k-mesh for the density of states): 68 s on 16 vCPUs (AMD EPYC).", "Together these used 2.9 vCPU-hours."]}}